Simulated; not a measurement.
{"formula": "HgCd7Te8", "space_group": "F-43m", "property": "point defect", "of": {"defect": "Hg vacancy"}, "method": {"name": "HSE06 supercell at one k-point, with the atoms relaxed from where r²SCAN+rVV10 left them after a search in PBEsol, and corrected for its size, with r²SCAN+rVV10's changes of energy in a larger supercell of 128 atoms", "program": "VASP 6.6.1, with our DFT code for the band gap and the permittivities, and pydefect 0.10.1 for the correction", "known_error": "This sort of defect wasn't checked systematically, but donors' levels deeper than 0.1 eV were 0.3 eV from measured ones on average, and anion vacancies' 0.5 eV; those tests had no larger supercell and no relaxation in the hybrid."}, "notes": ["Charges from +2 to −2 were calculated, in a supercell of 64 atoms whose images lie 13.0 Å apart. There, at one mean-value k-point, away from Γ, VASP relaxed 20 defect structures with PBEsol, and then, with r²SCAN+rVV10, the best at each charge that the defect held. A relaxation stops, often at its first step in the second functional, once it is predicted to gain under 4 meV more in the first or 8 meV in the second, and that gain is counted. One that runs out of steps may have up to 50 meV left. The size correction (after Kumagai and Oba) uses a static permittivity of 11.7.", "The remaining notes are on the crystal's structure and ground state.", "Without spin–orbit coupling, a narrow gap in r²SCAN+rVV10 of a compound of Sb, Te, Hg or Tl can be too wide as well as too narrow.", "With spin–orbit coupling a gap in r²SCAN+rVV10 is usually too narrow, so it needn't be nearer the real one than the gap without."], "caution": "Some of these results are doubtful; see the notes after them.", "structure": {"cell": {"a": 13.037}, "sites": [["Hg", "4a", 0, 0, 0], ["Cd", "4b", 0.5, 0.5, 0.5], ["Cd", "24g", 0.0003, 0.25, 0.25], ["Te", "16e", 0.375, 0.375, 0.375], ["Te", "16e", 0.8747, 0.8747, 0.8747]], "relaxed_in": "r²SCAN+rVV10", "starting_structure": "an ordered model of a disordered alloy, made by putting other elements into a structure from the Materials Project or the Crystallography Open Database and relaxing it with the learned potential PET-OMat"}, "values": {"host_band_gap_eV": 1.28, "stable_charges": [2, 0, -2], "further_charges_may_be_stable": true, "transition_levels": [{"charges": "+2/0", "above_valence_band_eV": 0.22, "below_conduction_band_eV": 1.06}, {"charges": "0/-2", "above_valence_band_eV": 0.41, "below_conduction_band_eV": 0.87}]}, "ground_state": {"method": "r²SCAN+rVV10", "program": "our DFT code", "energy_above_hull_meV_per_atom": 2, "magnetic_order": "none"}, "notes_on_the_results": {"notes": ["VASP then relaxed the perfect cell and three of the defect's structures in HSE06, on the same lattice but without dispersion forces. The perfect cell's atoms moved by up to 0.01 Å, which gained 0.01 eV, and the defect's structures were given the same moves beforehand. The valence-band top is the perfect cell's highest level, moved by r²SCAN's step from its k-point to the true top, and the gap of 1.3 eV is HSE06's by our DFT code. These values leave out spin–orbit coupling, which narrows the ground state's gap by 0.25 eV.", "With r²SCAN+rVV10, VASP also relaxed the states that are stable or nearly so in a larger supercell, of 128 atoms whose images lie 18.4 Å apart, and corrected them likewise. That changed their energies by +0.20 eV at +2, +0.07 eV at 0 and −0.02 eV at −2. HSE06 wasn't run in that cell, and its energies at those charges are given the same changes.", "As the Fermi level rises through the gap, the defect's charge goes from +2 to 0, then −2. (+2/0) lies 0.22 eV above the valence-band top and 1.06 eV below the conduction-band bottom. It takes more than one electron at once, and there the charge +1 lies at most 0.22 eV higher (which is what a free hole adds to the charge of 0), so the size of any negative U isn't known. (0/−2) lies 0.41 eV above the valence-band top and 0.87 eV below the conduction-band bottom. It takes more than one electron at once (negative U), and there the charge −1 lies 0.19 eV higher by a hydrogen-like estimate.", "Counting from the valence-band top, the study from r²SCAN+rVV10's energies, in the same gap, has (+2/0) at 0.02 eV; (0/−2) at 0.27 eV.", "At a charge of −2, its 4 nearest Te (at first 2.82 Å away) move about 0.3 Å inwards. At a charge of 0, its 4 nearest Te (at first 2.82 Å away) move by 0.2 to 0.7 Å inwards, and two Te have formed a bond of 2.78 Å. At a charge of +2, one Te atom nearby moves 3.5 Å, into the empty site, and then has 3 Te at 2.90 Å.", "The defect's own relaxation in HSE06 gained 0.02 eV at +2, 0.03 eV at 0 and 0.01 eV at −2.", "At a charge of 0 or above, the vacancy's holes can bond the anions around it in many ways. So further starting structures brought those anions together, or moved one towards the empty site. The most promising new structures, if any, were also relaxed in r²SCAN+rVV10, and count where it finds them clearly lower. A still lower one isn't ruled out. That near the valence-band top, and at so high a charge, (+2/0) may not lie in the gap at all, given the error of the correction for the cell's size.", "At a charge of +2 it has in effect become Te on Hg's site beside a vacancy of Te. No barrier to that change was calculated, so a plain vacancy may persist, with other levels. Only the nearest neighbours are listed, so longer bonds may be left out.", "The remaining notes are on the crystal's structure and ground state.", "The ground state's band edges weren't searched for again with spin–orbit coupling, so its gap with that may be too wide."]}, "run_times": {"this_property": ["Our DFT code, r²SCAN single point, 2 runs (16 atoms): 5 s (16 k-points) and 16 s (4×4×4 k-mesh) on 4 vCPUs (AMD EPYC).", "Our DFT code, r²SCAN single point with band energies (16 atoms, 4×4×4 k-mesh, bands at 20 k-points): 15 s on 16 vCPUs (AMD EPYC).", "Our DFT code, r²SCAN single point with band energies, 2 runs (16 atoms, 4×4×4 k-mesh): 23 s (bands at 2 k-points) and 26 s (bands at 4 k-points) on 4 vCPUs (AMD EPYC).", "Our DFT code, HSE06 single point with band energies (16 atoms, 3×3×3 k-mesh, bands at 1 k-point): 93 s on 16 vCPUs (AMD EPYC).", "Our DFT code, r²SCAN DFPT Γ-point phonons, permittivity and Born charges with their ground state (16 atoms, 4×4×4 k-mesh, further k-points of its own for the field's response): 3.0 min on 16 vCPUs (AMD EPYC).", "pydefect, finite-size charge corrections, 21 runs: 2 to 4 s each on 4 vCPUs, summing to 51 s.", "Its runs, timed or not, include those on the perfect crystal, and the semilocal search for the defect's structures."]}}